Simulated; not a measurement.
{"formula": "Ba3CaTe4", "space_group": "P2/c", "property": "refractive index and optical absorption", "method": {"name": "r²SCAN+rVV10 by independent particles, moved to HSE06's gap, without excitons, local fields, phonons or spin–orbit coupling", "program": "dft", "known_error": "In our tests on 54 crystals with direct gaps over 1.2 eV, it missed the refractive index measured below the gap by 3% on average, while Abbe numbers were about a quarter too high, and absorption near the edge was often only half the measured."}, "notes": ["If p, d or f levels of Te form a band edge, spin–orbit coupling mixes them, which can brighten a weak or forbidden transition, though not one that parity forbids.", "The onsets share the error of HSE06's gap. In our tests on 150 semiconductors to which it gave 1 to 4 eV, HSE06 missed the measured gap by 0.3 eV on average, and was up to about 1 eV too narrow in ionic ones.", "The remaining notes are on the crystal's structure and ground state.", "The gap in r²SCAN+rVV10 is typically 20 to 30% too narrow, by our tests.", "With spin–orbit coupling a gap in r²SCAN+rVV10 is usually too narrow, so it needn't be nearer the real one than the gap without."], "caution": "Some of these results are doubtful; see the notes after them.", "values": {"refractive_index_at_long_wavelengths": 2.36, "electronic_permittivity": 5.58, "refractive_index_at_589_nm": 2.57, "birefringence_at_long_wavelengths": 0.004, "birefringence_at_589_nm": 0.009, "abbe_number": null, "onset_of_direct_absorption_at_1_per_μm_eV": 2.69, "onset_above_band_gap_eV": 0.43, "onset_of_direct_absorption_at_10_per_μm_eV": 2.92, "direct_absorption_at_589_nm_per_μm": 0, "efficiency_of_an_ideal_solar_cell_0.5_μm_thick_by_direct_absorption_percent": 7.8}, "structure": {"cell": {"a": 8.405, "b": 9.714, "c": 8.397, "beta": 109.51}, "sites": [["Ba", "2e", 0, 0.1229, 0.25], ["Ba", "2e", 0, 0.6278, 0.25], ["Ba", "2f", 0.5, 0.3727, 0.25], ["Ca", "2f", 0.5, 0.8784, 0.25], ["Te", "4g", 0.2574, 0.3654, 0.51], ["Te", "4g", 0.2686, 0.1156, 0.9981]], "relaxed_in": "r²SCAN+rVV10", "starting_structure": "a calculated one from the Alexandria database"}, "ground_state": {"method": "r²SCAN+rVV10", "program": "dft", "energy_above_hull_meV_per_atom": 31, "magnetic_order": "none"}, "notes_on_the_results": {"notes": ["Every transition is moved up by 0.39 eV, which makes the least direct gap 2.26 eV, as in HSE06. That is also its band gap.", "The transition across r²SCAN+rVV10's least direct gap, at Γ, is forbidden or nearly so: its Kane energy 2|p|²/m is under 0.01 eV. The first transition at that point whose mean Kane energy is 1 eV or more lies 0.43 eV higher.", "Direct absorption that is under 1 per μm, but can still matter in a thick piece, begins at the least direct gap of 2.26 eV.", "The polarisations' onsets lie close together: their spread, from where one reaches 1 per μm to where all do, is 0.05 eV.", "Up to 9 eV, the mean ε₂, smoothed by 0.1 eV, has a peak of 8.8 at 5.8 eV.", "The mean index rises by 0.2510 from 656 to 486 nm, for an Abbe number of 6.3, which doesn't count, since the crystal absorbs at or near those wavelengths.", "Sunlight (AM1.5G) offers 9.6 mA/cm² above the band gap of 2.26 eV, of which a film 500 nm thick on a mirror, with no reflection at its front, absorbs 4.4. With only the radiative loss of a perfect absorber with that gap, a film's efficiency would be 7.8%.", "Spin–orbit coupling, which is left out, narrows the least direct gap by 0.29 eV, and may move the onsets by as much. The absorption at 589 nm could then be much stronger."]}, "run_times": {"this_property": ["HSE06 single point with band energies (16 atoms, 20 k-points, bands at 4 k-points): 34 s on 32 vCPUs (AMD EPYC).", "r²SCAN+rVV10 single point with independent-particle optics (16 atoms, 36 k-points, 252 bands, k·p interpolation between the k-points): 52 s on 16 vCPUs (AMD EPYC).", "r²SCAN+rVV10 single point with independent-particle optics (16 atoms, 36 k-points, 1 k-point for the optics, 75 empty bands): 23 s on 16 vCPUs (AMD EPYC).", "Together these used 38 vCPU-minutes."]}}